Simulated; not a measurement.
{"material": "amorphous Hf₀.₇Al₀.₃O₁.₈₅ on GaN", "family": "amorphous insulators on GaN and silicon carbide", "design": {"channel": "GaN", "host": "Hf", "guest": "Al", "share": 0.3, "nitrogen": 0}, "what": "one periodic stack of amorphous Hf₀.₇Al₀.₃O₁.₈₅ and GaN(0001), with two interfaces", "formula": "Al12Ga120Hf28H18N120O83", "method": "Quenched from the melt with the learned potential PET-MAD, and partly relaxed in r²SCAN with the channel's inner planes held. The barriers use this stack's line-up, HSE06 edges for the channel, and dielectric-dependent PBE0 edges for the vibrating glass. The channel is two mirrored halves, whose backs are capped with hydrogen and face each other across a gap.", "check_against_measurements": {"summary": "Barriers for holes were compared with 18 photoemission values from three groups, mostly of simple oxides on GaN. A change of insulator within one group's values was 0.63 eV off, against 1.03 eV for predicting no change, but among the metal oxides alone it was hardly better than predicting no change. Barriers for electrons failed the same check (1.6 eV off, no better than no change), and oxynitrides, the interface's own dipole and the other properties are unchecked.", "properties": {"barrier for holes": {"bar": "missed, with an error in a change of 0.63 eV, where 0.5 was allowed and predicting no change gives 1.03", "least_change_taken_as_resolved": "0.65 eV"}}, "failed": {"barrier for electrons": "an error in a change of 1.63 eV, against a bar of 0.50 and 1.60 for predicting no change"}}, "caveats": ["The hybrid's gaps of these glasses can miss those of real films by about 2 eV either way. Silica's is 9.9 eV against a measured 8.9 (Afanas'ev and Stesmans, 2000), and MgO's barriers on GaN are 2.3 eV for holes and 0.1 for electrons, against a measured 1.2 and 2.8 (Supardan and colleagues, 2019)."], "caution": "Some of these results are doubtful; see the notes after them.", "against_photoemission": "This very pair wasn't compared. In the check's HfO₂ on GaN, the barrier for holes is 0.31 eV above the median of 2 series of measurements (whose values span 1.3 eV). This design may miss by another amount.", "quench_ps": 13.8, "barriers_ev": {"electrons": 2.166, "holes": 1.058}, "r2scan_gap_at_one_k_point_ev": 2.389, "largest_force_left_ev_angstrom": 0.081, "structure_from_learned_potential": {"lattice_angstrom": [[9.567, 5.524, 0.0], [-9.567, 5.524, 0.0], [0.0, 0.0, 46.218]], "sites_fractional": [["Ga", 0.0024, 0.5012, 0.6053], ["Ga", 0.1777, 0.8407, 0.6081], ["Ga", 0.0175, 0.0064, 0.6119], ["Ga", 0.1641, 0.3295, 0.6074], ["Ga", 0.3364, 0.6719, 0.6056], ["Ga", 0.3426, 0.1744, 0.6066], ["Ga", 0.5048, 0.5087, 0.6055], ["Ga", 0.6744, 0.8387, 0.608], ["Ga", 0.5107, 0.0075, 0.6077], ["Ga", 0.6713, 0.337, 0.6037], ["Ga", 0.8359, 0.6671, 0.6086], ["Ga", 0.8373, 0.1668, 0.6047], ["N", 0.1685, 0.6708, 0.5932], ["N", 0.3427, 0.0075, 0.5933], ["N", 0.174, 0.1701, 0.5936], ["N", 0.3316, 0.5006, 0.594], ["N", 0.5056, 0.837, 0.5932], ["N", 0.5052, 0.3411, 0.5925], ["N", 0.6729, 0.6727, 0.5929], ["N", 0.8466, 0.0023, 0.5949], ["N", 0.6712, 0.1693, 0.5916], ["N", 0.8385, 0.5042, 0.5921], ["N", 0.0069, 0.8369, 0.5959], ["N", 0.0033, 0.3346, 0.592], ["Ga", 0.1667, 0.6676, 0.5508], ["Ga", 0.3348, 0.0009, 0.5511], ["Ga", 0.1668, 0.1664, 0.5513], ["Ga", 0.3325, 0.4996, 0.5511], ["Ga", 0.5013, 0.8342, 0.5511], ["Ga", 0.5001, 0.334, 0.5504], ["Ga", 0.668, 0.6679, 0.551], ["Ga", 0.8358, 0.9996, 0.5518], ["Ga", 0.6666, 0.1662, 0.5501], ["Ga", 0.8343, 0.5013, 0.5504], ["Ga", 0.0009, 0.8343, 0.5524], ["Ga", 0.0006, 0.3335, 0.5503], ["N", 0.0, 0.5, 0.537], ["N", 0.1667, 0.8333, 0.537], ["N", 0.0, 0.0, 0.537], ["N", 0.1667, 0.3333, 0.537], ["N", 0.3333, 0.6667, 0.537], ["N", 0.3333, 0.1667, 0.537], ["N", 0.5, 0.5, 0.537], ["N", 0.6667, 0.8333, 0.537], ["N", 0.5, 0.0, 0.537], ["N", 0.6667, 0.3333, 0.537], ["N", 0.8333, 0.6667, 0.537], ["N", 0.8333, 0.1667, 0.537], ["Ga", 0.0, 0.5, 0.4947], ["Ga", 0.1667, 0.8333, 0.4947], ["Ga", 0.0, 0.0, 0.4947], ["Ga", 0.1667, 0.3333, 0.4947], ["Ga", 0.3333, 0.6667, 0.4947], ["Ga", 0.3333, 0.1667, 0.4947], ["Ga", 0.5, 0.5, 0.4947], ["Ga", 0.6667, 0.8333, 0.4947], ["Ga", 0.5, 0.0, 0.4947], ["Ga", 0.6667, 0.3333, 0.4947], ["Ga", 0.8333, 0.6667, 0.4947], ["Ga", 0.8333, 0.1667, 0.4947], ["N", 0.1667, 0.6667, 0.4808], ["N", 0.3333, 1.0, 0.4808], ["N", 0.1667, 0.1667, 0.4808], ["N", 0.3333, 0.5, 0.4808], ["N", 0.5, 0.8333, 0.4808], ["N", 0.5, 0.3333, 0.4808], ["N", 0.6667, 0.6667, 0.4808], ["N", 0.8333, 1.0, 0.4808], ["N", 0.6667, 0.1667, 0.4808], ["N", 0.8333, 0.5, 0.4808], ["N", 0.0, 0.8333, 0.4808], ["N", 1.0, 0.3333, 0.4808], ["Ga", 0.1667, 0.6667, 0.4385], ["Ga", 0.3333, 1.0, 0.4385], ["Ga", 0.1667, 0.1667, 0.4385], ["Ga", 0.3333, 0.5, 0.4385], ["Ga", 0.5, 0.8333, 0.4385], ["Ga", 0.5, 0.3333, 0.4385], ["Ga", 0.6667, 0.6667, 0.4385], ["Ga", 0.8333, 1.0, 0.4385], ["Ga", 0.6667, 0.1667, 0.4385], ["Ga", 0.8333, 0.5, 0.4385], ["Ga", 0.0, 0.8333, 0.4385], ["Ga", 1.0, 0.3333, 0.4385], ["N", 0.0, 0.5, 0.4246], ["N", 0.1667, 0.8333, 0.4246], ["N", 0.0, 0.0, 0.4246], ["N", 0.1667, 0.3333, 0.4246], ["N", 0.3333, 0.6667, 0.4246], ["N", 0.3333, 0.1667, 0.4246], ["N", 0.5, 0.5, 0.4246], ["N", 0.6667, 0.8333, 0.4246], ["N", 0.5, 0.0, 0.4246], ["N", 0.6667, 0.3333, 0.4246], ["N", 0.8333, 0.6667, 0.4246], ["N", 0.8333, 0.1667, 0.4246], ["Ga", 0.0, 0.5, 0.3823], ["Ga", 0.1667, 0.8333, 0.3823], ["Ga", 0.0, 0.0, 0.3823], ["Ga", 0.1667, 0.3333, 0.3823], ["Ga", 0.3333, 0.6667, 0.3823], ["Ga", 0.3333, 0.1667, 0.3823], ["Ga", 0.5, 0.5, 0.3823], ["Ga", 0.6667, 0.8333, 0.3823], ["Ga", 0.5, 0.0, 0.3823], ["Ga", 0.6667, 0.3333, 0.3823], ["Ga", 0.8333, 0.6667, 0.3823], ["Ga", 0.8333, 0.1667, 0.3823], ["N", 0.1667, 0.6667, 0.3684], ["N", 0.3333, 1.0, 0.3684], ["N", 0.1667, 0.1667, 0.3684], ["N", 0.3333, 0.5, 0.3684], ["N", 0.5, 0.8333, 0.3684], ["N", 0.5, 0.3333, 0.3684], ["N", 0.6667, 0.6667, 0.3684], ["N", 0.8333, 1.0, 0.3684], ["N", 0.6667, 0.1667, 0.3684], ["N", 0.8333, 0.5, 0.3684], ["N", 0.0, 0.8333, 0.3684], ["N", 1.0, 0.3333, 0.3684], ["H", 0.3333, 1.0, 0.3464], ["H", 0.1667, 0.1667, 0.3464], ["H", 0.3333, 0.5, 0.3464], ["H", 0.5, 0.8333, 0.3464], ["H", 0.6667, 0.6667, 0.3464], ["H", 0.6667, 0.1667, 0.3464], ["H", 0.8333, 0.5, 0.3464], ["H", 0.0, 0.8333, 0.3464], ["H", 1.0, 0.3333, 0.3464], ["Ga", 0.9942, 0.4945, 0.0046], ["Ga", 0.1643, 0.8279, 0.0025], ["Ga", 0.9981, 0.9965, 0.0005], ["Ga", 0.1622, 0.3298, 0.9996], ["Ga", 0.3276, 0.661, 0.0023], ["Ga", 0.3304, 0.1619, 0.0006], ["Ga", 0.4975, 0.4962, 0.9989], ["Ga", 0.665, 0.8293, 0.9986], ["Ga", 0.4951, 0.9994, 0.9989], ["Ga", 0.6573, 0.3254, 0.9972], ["Ga", 0.8278, 0.6587, 0.0009], ["Ga", 0.8296, 0.1595, 0.9988], ["N", 0.1644, 0.6629, 0.0161], ["N", 0.3312, 0.9958, 0.0149], ["N", 0.1644, 0.1658, 0.0136], ["N", 0.3293, 0.4943, 0.0133], ["N", 0.4961, 0.8313, 0.0127], ["N", 0.4957, 0.3291, 0.0138], ["N", 0.6635, 0.6639, 0.0137], ["N", 0.8306, 0.9944, 0.0136], ["N", 0.6641, 0.1628, 0.0122], ["N", 0.8235, 0.4896, 0.0145], ["N", 0.9947, 0.8284, 0.0141], ["N", 0.9957, 0.3257, 0.0143], ["Ga", 0.1671, 0.6669, 0.0576], ["Ga", 0.3339, 0.9999, 0.0566], ["Ga", 0.1668, 0.1669, 0.0561], ["Ga", 0.3331, 0.4986, 0.056], ["Ga", 0.5003, 0.834, 0.0556], ["Ga", 0.5001, 0.3331, 0.0557], ["Ga", 0.6662, 0.6667, 0.0558], ["Ga", 0.8328, 0.9991, 0.0558], ["Ga", 0.6666, 0.1668, 0.0552], ["Ga", 0.8307, 0.4981, 0.0565], ["Ga", 0.9989, 0.8328, 0.0564], ["Ga", 0.9995, 0.3312, 0.0564], ["N", 0.0, 0.5, 0.07], ["N", 0.1667, 0.8333, 0.07], ["N", 0.0, 0.0, 0.07], ["N", 0.1667, 0.3333, 0.07], ["N", 0.3333, 0.6667, 0.07], ["N", 0.3333, 0.1667, 0.07], ["N", 0.5, 0.5, 0.07], ["N", 0.6667, 0.8333, 0.07], ["N", 0.5, 0.0, 0.07], ["N", 0.6667, 0.3333, 0.07], ["N", 0.8333, 0.6667, 0.07], ["N", 0.8333, 0.1667, 0.07], ["Ga", 0.0, 0.5, 0.1124], ["Ga", 0.1667, 0.8333, 0.1124], ["Ga", 0.0, 0.0, 0.1124], ["Ga", 0.1667, 0.3333, 0.1124], ["Ga", 0.3333, 0.6667, 0.1124], ["Ga", 0.3333, 0.1667, 0.1124], ["Ga", 0.5, 0.5, 0.1124], ["Ga", 0.6667, 0.8333, 0.1124], ["Ga", 0.5, 0.0, 0.1124], ["Ga", 0.6667, 0.3333, 0.1124], ["Ga", 0.8333, 0.6667, 0.1124], ["Ga", 0.8333, 0.1667, 0.1124], ["N", 0.1667, 0.6667, 0.1262], ["N", 0.3333, 1.0, 0.1262], ["N", 0.1667, 0.1667, 0.1262], ["N", 0.3333, 0.5, 0.1262], ["N", 0.5, 0.8333, 0.1262], ["N", 0.5, 0.3333, 0.1262], ["N", 0.6667, 0.6667, 0.1262], ["N", 0.8333, 1.0, 0.1262], ["N", 0.6667, 0.1667, 0.1262], ["N", 0.8333, 0.5, 0.1262], ["N", 0.0, 0.8333, 0.1262], ["N", 1.0, 0.3333, 0.1262], ["Ga", 0.1667, 0.6667, 0.1686], ["Ga", 0.3333, 1.0, 0.1686], ["Ga", 0.1667, 0.1667, 0.1686], ["Ga", 0.3333, 0.5, 0.1686], ["Ga", 0.5, 0.8333, 0.1686], ["Ga", 0.5, 0.3333, 0.1686], ["Ga", 0.6667, 0.6667, 0.1686], ["Ga", 0.8333, 1.0, 0.1686], ["Ga", 0.6667, 0.1667, 0.1686], ["Ga", 0.8333, 0.5, 0.1686], ["Ga", 0.0, 0.8333, 0.1686], ["Ga", 1.0, 0.3333, 0.1686], ["N", 0.0, 0.5, 0.1824], ["N", 0.1667, 0.8333, 0.1824], ["N", 0.0, 0.0, 0.1824], ["N", 0.1667, 0.3333, 0.1824], ["N", 0.3333, 0.6667, 0.1824], ["N", 0.3333, 0.1667, 0.1824], ["N", 0.5, 0.5, 0.1824], ["N", 0.6667, 0.8333, 0.1824], ["N", 0.5, 0.0, 0.1824], ["N", 0.6667, 0.3333, 0.1824], ["N", 0.8333, 0.6667, 0.1824], ["N", 0.8333, 0.1667, 0.1824], ["Ga", 0.0, 0.5, 0.2248], ["Ga", 0.1667, 0.8333, 0.2248], ["Ga", 0.0, 0.0, 0.2248], ["Ga", 0.1667, 0.3333, 0.2248], ["Ga", 0.3333, 0.6667, 0.2248], ["Ga", 0.3333, 0.1667, 0.2248], ["Ga", 0.5, 0.5, 0.2248], ["Ga", 0.6667, 0.8333, 0.2248], ["Ga", 0.5, 0.0, 0.2248], ["Ga", 0.6667, 0.3333, 0.2248], ["Ga", 0.8333, 0.6667, 0.2248], ["Ga", 0.8333, 0.1667, 0.2248], ["N", 0.1667, 0.6667, 0.2386], ["N", 0.3333, 1.0, 0.2386], ["N", 0.1667, 0.1667, 0.2386], ["N", 0.3333, 0.5, 0.2386], ["N", 0.5, 0.8333, 0.2386], ["N", 0.5, 0.3333, 0.2386], ["N", 0.6667, 0.6667, 0.2386], ["N", 0.8333, 1.0, 0.2386], ["N", 0.6667, 0.1667, 0.2386], ["N", 0.8333, 0.5, 0.2386], ["N", 0.0, 0.8333, 0.2386], ["N", 1.0, 0.3333, 0.2386], ["H", 0.3333, 1.0, 0.2607], ["H", 0.1667, 0.1667, 0.2607], ["H", 0.3333, 0.5, 0.2607], ["H", 0.5, 0.8333, 0.2607], ["H", 0.6667, 0.6667, 0.2607], ["H", 0.6667, 0.1667, 0.2607], ["H", 0.8333, 0.5, 0.2607], ["H", 0.0, 0.8333, 0.2607], ["H", 1.0, 0.3333, 0.2607], ["Hf", 0.3464, 0.4796, 0.7253], ["O", 0.5289, 0.7251, 0.8004], ["O", 0.5111, 0.4997, 0.96], ["O", 0.8079, 0.8942, 0.8008], ["Hf", 0.7171, 0.041, 0.6788], ["O", 0.7571, 0.2797, 0.8628], ["O", 0.0809, 0.9257, 0.7506], ["O", 0.4828, 0.9926, 0.957], ["O", 0.8359, 0.4913, 0.9132], ["O", 0.5818, 0.2193, 0.8166], ["O", 0.1002, 0.5489, 0.915], ["Al", 0.3811, 0.849, 0.6633], ["O", 0.3074, 0.1013, 0.7802], ["O", 0.5709, 0.2597, 0.7614], ["Hf", 0.4587, 0.1507, 0.9298], ["O", 0.846, 0.1429, 0.9598], ["Al", 0.8267, 0.6409, 0.6832], ["O", 0.4729, 0.2104, 0.6984], ["Hf", 0.1684, 0.4877, 0.6706], ["O", 0.4528, 0.8268, 0.9021], ["O", 0.1315, 0.3092, 0.6478], ["O", 0.0685, 0.1701, 0.7665], ["O", 0.0218, 0.6686, 0.7654], ["Al", 0.7572, 0.6464, 0.8737], ["O", 0.9003, 0.0485, 0.6914], ["Al", 0.1523, 0.9692, 0.9449], ["O", 0.1759, 0.3351, 0.7001], ["O", 0.5339, 0.8503, 0.6888], ["O", 0.0216, 0.9836, 0.8461], ["O", 0.6156, 0.3013, 0.9575], ["Hf", 0.4473, 0.8635, 0.7284], ["O", 0.7902, 0.2521, 0.6913], ["Al", 0.1449, 0.3463, 0.7826], ["O", 0.8143, 0.6332, 0.6466], ["Hf", 0.8637, 0.0775, 0.7836], ["Hf", 0.8139, 0.5616, 0.7741], ["O", 0.1443, 0.3421, 0.9564], ["O", 0.3403, 0.9125, 0.6962], ["O", 0.6105, 0.5212, 0.7835], ["Hf", 0.0622, 0.544, 0.7403], ["O", 0.5057, 0.5168, 0.6457], ["O", 0.2906, 0.3749, 0.8029], ["O", 0.4301, 0.9533, 0.7676], ["Hf", 0.6464, 0.4934, 0.9342], ["O", 0.4948, 0.6985, 0.7406], ["O", 0.3216, 0.6768, 0.6463], ["Hf", 0.5689, 0.2865, 0.8626], ["O", 0.0201, 0.4935, 0.8525], ["O", 0.8412, 0.4297, 0.7449], ["O", 0.7818, 0.9396, 0.749], ["Hf", 0.2694, 0.0337, 0.6746], ["O", 0.4089, 0.5645, 0.8539], ["Al", 0.1576, 0.5059, 0.9469], ["O", 0.3161, 0.648, 0.9605], ["O", 0.1826, 0.7836, 0.811], ["Hf", 0.9897, 0.6437, 0.9379], ["O", 0.8657, 0.4726, 0.8078], ["Hf", 0.5531, 0.6796, 0.6753], ["Hf", 0.2074, 0.1338, 0.7473], ["Al", 0.8773, 0.8394, 0.8287], ["O", 0.1706, 0.2923, 0.8586], ["O", 0.0093, 0.047, 0.9011], ["O", 0.8181, 0.1737, 0.6441], ["O", 0.8245, 0.6187, 0.9616], ["Hf", 0.9941, 0.157, 0.9363], ["O", 0.9444, 0.7275, 0.8646], ["Hf", 0.9298, 0.4102, 0.8891], ["O", 0.9926, 0.4688, 0.6453], ["O", 0.4265, 0.3108, 0.837], ["O", 0.7123, 0.1257, 0.7866], ["O", 0.4986, 0.8988, 0.8458], ["Hf", 0.8086, 0.2767, 0.8206], ["O", 0.7336, 0.7336, 0.6954], ["Hf", 0.992, 0.1404, 0.8647], ["O", 0.375, 0.1973, 0.6472], ["Hf", 0.013, 0.6496, 0.8317], ["O", 0.9523, 0.2459, 0.8999], ["O", 0.4969, 0.0961, 0.8888], ["O", 0.2366, 0.8748, 0.6469], ["O", 0.8626, 0.1248, 0.8323], ["O", 0.0228, 0.5144, 0.9658], ["Al", 0.4145, 0.9194, 0.8754], ["O", 0.6154, 0.0644, 0.721], ["Al", 0.0798, 0.1654, 0.6768], ["O", 0.5263, 0.9984, 0.6476], ["O", 0.7315, 0.7688, 0.8527], ["Al", 0.3253, 0.3966, 0.8411], ["O", 0.8031, 0.7108, 0.7494], ["O", 0.2366, 0.8672, 0.8692], ["O", 0.3445, 0.6065, 0.6943], ["Hf", 0.2067, 0.8583, 0.7722], ["O", 0.9789, 0.3055, 0.794], ["Hf", 0.6532, 0.7429, 0.7688], ["O", 0.2557, 0.0467, 0.9129], ["O", 0.2449, 0.7404, 0.7423], ["Al", 0.8276, 0.3334, 0.6575], ["Hf", 0.1046, 0.9234, 0.8822], ["O", 0.1604, 0.0864, 0.7036], ["O", 0.6455, 0.8311, 0.9594], ["Hf", 0.91, 0.875, 0.7201], ["Hf", 0.663, 0.2739, 0.7212], ["O", 0.98, 0.7694, 0.6994], ["O", 0.8926, 0.7123, 0.8089], ["O", 0.7224, 0.4584, 0.6945], ["O", 0.0604, 0.5239, 0.6991], ["O", 0.0311, 0.0191, 0.9602], ["Hf", 0.54, 0.371, 0.6697], ["O", 0.5251, 0.3279, 0.9057], ["O", 0.1475, 0.8206, 0.963], ["O", 0.6939, 0.484, 0.8582], ["O", 0.0892, 0.0403, 0.6508], ["O", 0.4927, 0.484, 0.6991], ["Hf", 0.4552, 0.3227, 0.7916], ["Hf", 0.541, 0.7502, 0.8415], ["O", 0.6774, 0.3342, 0.644], ["O", 0.3122, 0.1192, 0.962], ["O", 0.026, 0.8217, 0.9192], ["O", 0.691, 0.6427, 0.9071], ["Hf", 0.4814, 0.8207, 0.9424], ["Al", 0.5482, 0.1159, 0.7833], ["O", 0.1862, 0.4671, 0.7543], ["O", 0.3609, 0.3365, 0.7518], ["O", 0.6721, 0.8431, 0.6476]]}, "structure_after_r2scan": {"lattice_angstrom": [[9.567, 5.524, 0.0], [-9.567, 5.524, 0.0], [0.0, 0.0, 46.218]], "sites_fractional": [["Ga", 0.002, 0.5015, 0.6052], ["Ga", 0.1768, 0.841, 0.608], ["Ga", 0.0166, 0.0069, 0.6118], ["Ga", 0.164, 0.3302, 0.6076], ["Ga", 0.3366, 0.6724, 0.6058], ["Ga", 0.3418, 0.1747, 0.6065], ["Ga", 0.5047, 0.5094, 0.6054], ["Ga", 0.6737, 0.8387, 0.608], ["Ga", 0.5099, 0.0076, 0.6077], ["Ga", 0.6704, 0.3376, 0.604], ["Ga", 0.8358, 0.6678, 0.6085], ["Ga", 0.8367, 0.168, 0.6051], ["N", 0.1686, 0.6711, 0.5933], ["N", 0.3424, 0.008, 0.5932], ["N", 0.1734, 0.1707, 0.5936], ["N", 0.3314, 0.5012, 0.5939], ["N", 0.5052, 0.8377, 0.5931], ["N", 0.5048, 0.3416, 0.5925], ["N", 0.6728, 0.6733, 0.5928], ["N", 0.8457, 0.0035, 0.595], ["N", 0.6707, 0.17, 0.5918], ["N", 0.838, 0.5044, 0.5921], ["N", 0.0067, 0.8378, 0.5957], ["N", 0.0031, 0.3348, 0.592], ["Ga", 0.1667, 0.6677, 0.5509], ["Ga", 0.3349, 0.0011, 0.5512], ["Ga", 0.1668, 0.1666, 0.5514], ["Ga", 0.3323, 0.4996, 0.5512], ["Ga", 0.5012, 0.8343, 0.5511], ["Ga", 0.5001, 0.3341, 0.5504], ["Ga", 0.6681, 0.6681, 0.551], ["Ga", 0.8358, 0.9999, 0.5519], ["Ga", 0.6665, 0.1663, 0.5502], ["Ga", 0.8342, 0.5013, 0.5505], ["Ga", 0.0008, 0.8344, 0.5524], ["Ga", 0.0005, 0.3334, 0.5504], ["N", 0.0, 0.5, 0.537], ["N", 0.1667, 0.8333, 0.537], ["N", 0.0, 0.0, 0.537], ["N", 0.1667, 0.3333, 0.537], ["N", 0.3333, 0.6667, 0.537], ["N", 0.3333, 0.1667, 0.537], ["N", 0.5, 0.5, 0.537], ["N", 0.6667, 0.8333, 0.537], ["N", 0.5, 0.0, 0.537], ["N", 0.6667, 0.3333, 0.537], ["N", 0.8333, 0.6667, 0.537], ["N", 0.8333, 0.1667, 0.537], ["Ga", 0.0, 0.5, 0.4947], ["Ga", 0.1667, 0.8333, 0.4947], ["Ga", 0.0, 0.0, 0.4947], ["Ga", 0.1667, 0.3333, 0.4947], ["Ga", 0.3333, 0.6667, 0.4947], ["Ga", 0.3333, 0.1667, 0.4947], ["Ga", 0.5, 0.5, 0.4947], ["Ga", 0.6667, 0.8333, 0.4947], ["Ga", 0.5, 0.0, 0.4947], ["Ga", 0.6667, 0.3333, 0.4947], ["Ga", 0.8333, 0.6667, 0.4947], ["Ga", 0.8333, 0.1667, 0.4947], ["N", 0.1667, 0.6667, 0.4808], ["N", 0.3333, 1.0, 0.4808], ["N", 0.1667, 0.1667, 0.4808], ["N", 0.3333, 0.5, 0.4808], ["N", 0.5, 0.8333, 0.4808], ["N", 0.5, 0.3333, 0.4808], ["N", 0.6667, 0.6667, 0.4808], ["N", 0.8333, 1.0, 0.4808], ["N", 0.6667, 0.1667, 0.4808], ["N", 0.8333, 0.5, 0.4808], ["N", 0.0, 0.8333, 0.4808], ["N", 1.0, 0.3333, 0.4808], ["Ga", 0.1667, 0.6667, 0.4385], ["Ga", 0.3333, 1.0, 0.4385], ["Ga", 0.1667, 0.1667, 0.4385], ["Ga", 0.3333, 0.5, 0.4385], ["Ga", 0.5, 0.8333, 0.4385], ["Ga", 0.5, 0.3333, 0.4385], ["Ga", 0.6667, 0.6667, 0.4385], ["Ga", 0.8333, 1.0, 0.4385], ["Ga", 0.6667, 0.1667, 0.4385], ["Ga", 0.8333, 0.5, 0.4385], ["Ga", 0.0, 0.8333, 0.4385], ["Ga", 1.0, 0.3333, 0.4385], ["N", 0.0, 0.5, 0.4246], ["N", 0.1667, 0.8333, 0.4246], ["N", 0.0, 0.0, 0.4246], ["N", 0.1667, 0.3333, 0.4246], ["N", 0.3333, 0.6667, 0.4246], ["N", 0.3333, 0.1667, 0.4246], ["N", 0.5, 0.5, 0.4246], ["N", 0.6667, 0.8333, 0.4246], ["N", 0.5, 0.0, 0.4246], ["N", 0.6667, 0.3333, 0.4246], ["N", 0.8333, 0.6667, 0.4246], ["N", 0.8333, 0.1667, 0.4246], ["Ga", 0.0, 0.5, 0.3823], ["Ga", 0.1667, 0.8333, 0.3823], ["Ga", 0.0, 0.0, 0.3823], ["Ga", 0.1667, 0.3333, 0.3823], ["Ga", 0.3333, 0.6667, 0.3823], ["Ga", 0.3333, 0.1667, 0.3823], ["Ga", 0.5, 0.5, 0.3823], ["Ga", 0.6667, 0.8333, 0.3823], ["Ga", 0.5, 0.0, 0.3823], ["Ga", 0.6667, 0.3333, 0.3823], ["Ga", 0.8333, 0.6667, 0.3823], ["Ga", 0.8333, 0.1667, 0.3823], ["N", 0.1667, 0.6667, 0.3684], ["N", 0.3333, 1.0, 0.3684], ["N", 0.1667, 0.1667, 0.3684], ["N", 0.3333, 0.5, 0.3684], ["N", 0.5, 0.8333, 0.3684], ["N", 0.5, 0.3333, 0.3684], ["N", 0.6667, 0.6667, 0.3684], ["N", 0.8333, 1.0, 0.3684], ["N", 0.6667, 0.1667, 0.3684], ["N", 0.8333, 0.5, 0.3684], ["N", 0.0, 0.8333, 0.3684], ["N", 1.0, 0.3333, 0.3684], ["H", 0.3333, 1.0, 0.3464], ["H", 0.1667, 0.1667, 0.3464], ["H", 0.3333, 0.5, 0.3464], ["H", 0.5, 0.8333, 0.3464], ["H", 0.6667, 0.6667, 0.3464], ["H", 0.6667, 0.1667, 0.3464], ["H", 0.8333, 0.5, 0.3464], ["H", 0.0, 0.8333, 0.3464], ["H", 1.0, 0.3333, 0.3464], ["Ga", 0.9932, 0.495, 0.0046], ["Ga", 0.1634, 0.8286, 0.0022], ["Ga", 0.9969, 0.9973, 0.0004], ["Ga", 0.1612, 0.3304, 0.9993], ["Ga", 0.3266, 0.6614, 0.0021], ["Ga", 0.3294, 0.1625, 0.0005], ["Ga", 0.4962, 0.4962, 0.9989], ["Ga", 0.6639, 0.8298, 0.9981], ["Ga", 0.4939, 0.9994, 0.9987], ["Ga", 0.656, 0.3254, 0.997], ["Ga", 0.8265, 0.6589, 0.0008], ["Ga", 0.8282, 0.1601, 0.9989], ["N", 0.1637, 0.6638, 0.016], ["N", 0.3303, 0.9963, 0.0148], ["N", 0.1635, 0.1666, 0.0136], ["N", 0.3281, 0.4948, 0.0133], ["N", 0.4952, 0.8316, 0.0127], ["N", 0.4948, 0.3292, 0.0138], ["N", 0.6625, 0.6644, 0.0135], ["N", 0.8294, 0.9947, 0.0135], ["N", 0.6627, 0.1629, 0.0123], ["N", 0.8224, 0.4899, 0.0145], ["N", 0.9939, 0.829, 0.014], ["N", 0.995, 0.3263, 0.0142], ["Ga", 0.1671, 0.6672, 0.0574], ["Ga", 0.3338, 0.9999, 0.0564], ["Ga", 0.1667, 0.1672, 0.056], ["Ga", 0.3329, 0.4986, 0.056], ["Ga", 0.5001, 0.8341, 0.0556], ["Ga", 0.5, 0.3331, 0.0557], ["Ga", 0.6661, 0.6668, 0.0557], ["Ga", 0.8326, 0.9991, 0.0557], ["Ga", 0.6663, 0.1669, 0.0552], ["Ga", 0.8304, 0.4981, 0.0564], ["Ga", 0.9987, 0.8328, 0.0562], ["Ga", 0.9995, 0.3313, 0.0564], ["N", 0.0, 0.5, 0.07], ["N", 0.1667, 0.8333, 0.07], ["N", 0.0, 0.0, 0.07], ["N", 0.1667, 0.3333, 0.07], ["N", 0.3333, 0.6667, 0.07], ["N", 0.3333, 0.1667, 0.07], ["N", 0.5, 0.5, 0.07], ["N", 0.6667, 0.8333, 0.07], ["N", 0.5, 0.0, 0.07], ["N", 0.6667, 0.3333, 0.07], ["N", 0.8333, 0.6667, 0.07], ["N", 0.8333, 0.1667, 0.07], ["Ga", 0.0, 0.5, 0.1124], ["Ga", 0.1667, 0.8333, 0.1124], ["Ga", 0.0, 0.0, 0.1124], ["Ga", 0.1667, 0.3333, 0.1124], ["Ga", 0.3333, 0.6667, 0.1124], ["Ga", 0.3333, 0.1667, 0.1124], ["Ga", 0.5, 0.5, 0.1124], ["Ga", 0.6667, 0.8333, 0.1124], ["Ga", 0.5, 0.0, 0.1124], ["Ga", 0.6667, 0.3333, 0.1124], ["Ga", 0.8333, 0.6667, 0.1124], ["Ga", 0.8333, 0.1667, 0.1124], ["N", 0.1667, 0.6667, 0.1262], ["N", 0.3333, 1.0, 0.1262], ["N", 0.1667, 0.1667, 0.1262], ["N", 0.3333, 0.5, 0.1262], ["N", 0.5, 0.8333, 0.1262], ["N", 0.5, 0.3333, 0.1262], ["N", 0.6667, 0.6667, 0.1262], ["N", 0.8333, 1.0, 0.1262], ["N", 0.6667, 0.1667, 0.1262], ["N", 0.8333, 0.5, 0.1262], ["N", 0.0, 0.8333, 0.1262], ["N", 1.0, 0.3333, 0.1262], ["Ga", 0.1667, 0.6667, 0.1686], ["Ga", 0.3333, 1.0, 0.1686], ["Ga", 0.1667, 0.1667, 0.1686], ["Ga", 0.3333, 0.5, 0.1686], ["Ga", 0.5, 0.8333, 0.1686], ["Ga", 0.5, 0.3333, 0.1686], ["Ga", 0.6667, 0.6667, 0.1686], ["Ga", 0.8333, 1.0, 0.1686], ["Ga", 0.6667, 0.1667, 0.1686], ["Ga", 0.8333, 0.5, 0.1686], ["Ga", 0.0, 0.8333, 0.1686], ["Ga", 1.0, 0.3333, 0.1686], ["N", 0.0, 0.5, 0.1824], ["N", 0.1667, 0.8333, 0.1824], ["N", 0.0, 0.0, 0.1824], ["N", 0.1667, 0.3333, 0.1824], ["N", 0.3333, 0.6667, 0.1824], ["N", 0.3333, 0.1667, 0.1824], ["N", 0.5, 0.5, 0.1824], ["N", 0.6667, 0.8333, 0.1824], ["N", 0.5, 0.0, 0.1824], ["N", 0.6667, 0.3333, 0.1824], ["N", 0.8333, 0.6667, 0.1824], ["N", 0.8333, 0.1667, 0.1824], ["Ga", 0.0, 0.5, 0.2248], ["Ga", 0.1667, 0.8333, 0.2248], ["Ga", 0.0, 0.0, 0.2248], ["Ga", 0.1667, 0.3333, 0.2248], ["Ga", 0.3333, 0.6667, 0.2248], ["Ga", 0.3333, 0.1667, 0.2248], ["Ga", 0.5, 0.5, 0.2248], ["Ga", 0.6667, 0.8333, 0.2248], ["Ga", 0.5, 0.0, 0.2248], ["Ga", 0.6667, 0.3333, 0.2248], ["Ga", 0.8333, 0.6667, 0.2248], ["Ga", 0.8333, 0.1667, 0.2248], ["N", 0.1667, 0.6667, 0.2386], ["N", 0.3333, 1.0, 0.2386], ["N", 0.1667, 0.1667, 0.2386], ["N", 0.3333, 0.5, 0.2386], ["N", 0.5, 0.8333, 0.2386], ["N", 0.5, 0.3333, 0.2386], ["N", 0.6667, 0.6667, 0.2386], ["N", 0.8333, 1.0, 0.2386], ["N", 0.6667, 0.1667, 0.2386], ["N", 0.8333, 0.5, 0.2386], ["N", 0.0, 0.8333, 0.2386], ["N", 1.0, 0.3333, 0.2386], ["H", 0.3333, 1.0, 0.2607], ["H", 0.1667, 0.1667, 0.2607], ["H", 0.3333, 0.5, 0.2607], ["H", 0.5, 0.8333, 0.2607], ["H", 0.6667, 0.6667, 0.2607], ["H", 0.6667, 0.1667, 0.2607], ["H", 0.8333, 0.5, 0.2607], ["H", 0.0, 0.8333, 0.2607], ["H", 1.0, 0.3333, 0.2607], ["Hf", 0.3414, 0.4849, 0.7259], ["O", 0.5177, 0.7206, 0.8008], ["O", 0.5045, 0.4963, 0.9601], ["O", 0.7988, 0.8967, 0.8011], ["Hf", 0.7131, 0.0451, 0.6793], ["O", 0.7512, 0.2859, 0.8626], ["O", 0.0732, 0.9303, 0.7504], ["O", 0.4784, 0.9909, 0.9571], ["O", 0.8311, 0.4944, 0.9127], ["O", 0.5748, 0.2212, 0.8165], ["O", 0.0951, 0.5497, 0.915], ["Al", 0.3793, 0.8514, 0.6634], ["O", 0.3016, 0.1044, 0.7797], ["O", 0.5645, 0.2626, 0.7613], ["Hf", 0.453, 0.1493, 0.9296], ["O", 0.8412, 0.1447, 0.9597], ["Al", 0.8227, 0.6446, 0.6831], ["O", 0.4698, 0.2132, 0.6983], ["Hf", 0.1638, 0.4896, 0.6714], ["O", 0.4435, 0.8276, 0.9021], ["O", 0.1308, 0.3115, 0.6479], ["O", 0.0616, 0.1731, 0.7665], ["O", 0.0147, 0.6727, 0.765], ["Al", 0.7459, 0.6472, 0.8738], ["O", 0.8976, 0.0509, 0.6916], ["Al", 0.1467, 0.9691, 0.9448], ["O", 0.1696, 0.3394, 0.7003], ["O", 0.5308, 0.8531, 0.6891], ["O", 0.011, 0.9839, 0.8463], ["O", 0.6127, 0.3004, 0.9575], ["Hf", 0.4409, 0.8647, 0.7286], ["O", 0.7866, 0.256, 0.6916], ["Al", 0.1365, 0.348, 0.7825], ["O", 0.8142, 0.6373, 0.6465], ["Hf", 0.8564, 0.08, 0.7834], ["Hf", 0.8084, 0.564, 0.7743], ["O", 0.14, 0.3429, 0.9563], ["O", 0.3368, 0.9146, 0.6961], ["O", 0.6045, 0.5231, 0.7838], ["Hf", 0.0562, 0.548, 0.7403], ["O", 0.5046, 0.5196, 0.6454], ["O", 0.2816, 0.3757, 0.8031], ["O", 0.4236, 0.9567, 0.7671], ["Hf", 0.6414, 0.493, 0.9342], ["O", 0.4897, 0.7002, 0.741], ["O", 0.3229, 0.679, 0.6464], ["Hf", 0.5612, 0.2883, 0.8625], ["O", 0.0171, 0.5012, 0.8534], ["O", 0.8357, 0.4318, 0.7452], ["O", 0.7733, 0.9411, 0.749], ["Hf", 0.2661, 0.0358, 0.6744], ["O", 0.3975, 0.5623, 0.8545], ["Al", 0.1539, 0.5072, 0.9466], ["O", 0.3125, 0.6493, 0.9604], ["O", 0.1746, 0.7864, 0.8105], ["Hf", 0.9854, 0.644, 0.9378], ["O", 0.8622, 0.4772, 0.8083], ["Hf", 0.5466, 0.6814, 0.6754], ["Hf", 0.2007, 0.1375, 0.7471], ["Al", 0.8666, 0.8401, 0.8289], ["O", 0.1609, 0.2897, 0.8587], ["O", 0.0028, 0.0473, 0.9013], ["O", 0.8159, 0.1767, 0.6445], ["O", 0.8201, 0.6173, 0.9617], ["Hf", 0.9889, 0.1585, 0.9362], ["O", 0.9326, 0.7292, 0.865], ["Hf", 0.924, 0.4116, 0.8889], ["O", 0.9906, 0.4694, 0.6452], ["O", 0.417, 0.3103, 0.8371], ["O", 0.7057, 0.1293, 0.7859], ["O", 0.4861, 0.8971, 0.8454], ["Hf", 0.8007, 0.279, 0.8202], ["O", 0.7272, 0.735, 0.6951], ["Hf", 0.9815, 0.1396, 0.8648], ["O", 0.373, 0.1991, 0.6469], ["Hf", 0.0073, 0.6553, 0.8323], ["O", 0.944, 0.2458, 0.9], ["O", 0.4876, 0.0946, 0.8883], ["O", 0.2351, 0.8766, 0.6466], ["O", 0.8543, 0.1282, 0.8325], ["O", 0.0202, 0.5159, 0.9659], ["Al", 0.4027, 0.9176, 0.875], ["O", 0.6099, 0.0672, 0.7207], ["Al", 0.0775, 0.1683, 0.677], ["O", 0.5243, 0.0006, 0.6476], ["O", 0.7199, 0.7689, 0.8528], ["Al", 0.3154, 0.395, 0.8412], ["O", 0.7948, 0.7113, 0.7494], ["O", 0.2237, 0.8645, 0.8688], ["O", 0.337, 0.6123, 0.6953], ["Hf", 0.1994, 0.8617, 0.7719], ["O", 0.9711, 0.3079, 0.7941], ["Hf", 0.6466, 0.7436, 0.7697], ["O", 0.2493, 0.0454, 0.9127], ["O", 0.2383, 0.7435, 0.7421], ["Al", 0.8252, 0.3367, 0.6578], ["Hf", 0.094, 0.9235, 0.8824], ["O", 0.1623, 0.0951, 0.7032], ["O", 0.6421, 0.8312, 0.959], ["Hf", 0.9009, 0.8758, 0.7205], ["Hf", 0.6579, 0.2762, 0.7214], ["O", 0.9744, 0.7735, 0.6996], ["O", 0.8857, 0.7158, 0.809], ["O", 0.7171, 0.4626, 0.6947], ["O", 0.0529, 0.5256, 0.6991], ["O", 0.0277, 0.0215, 0.9601], ["Hf", 0.5356, 0.3737, 0.6699], ["O", 0.5197, 0.3274, 0.906], ["O", 0.1433, 0.8212, 0.9628], ["O", 0.6814, 0.4859, 0.8581], ["O", 0.0865, 0.0423, 0.6507], ["O", 0.4834, 0.4854, 0.6989], ["Hf", 0.4473, 0.3252, 0.7915], ["Hf", 0.5283, 0.7476, 0.8417], ["O", 0.6752, 0.3373, 0.6441], ["O", 0.3079, 0.1187, 0.9619], ["O", 0.0188, 0.8214, 0.9195], ["O", 0.6823, 0.6428, 0.9076], ["Hf", 0.4774, 0.8206, 0.942], ["Al", 0.5409, 0.1184, 0.7832], ["O", 0.1783, 0.4693, 0.7544], ["O", 0.3535, 0.34, 0.7519], ["O", 0.6664, 0.8421, 0.6474]]}, "definitions": "The barrier for holes is the channel's valence edge less the insulator's, and that for electrons is the insulator's conduction edge less the channel's. By our own rule, the glass's valence edge passes over one filled level for every 20 anions, which in oxides usually puts it 0.2 to 0.7 eV under the highest, and with nitrogen can put it further. Its conduction edge passes over up to as many empty levels that are spread over fewer than ten atoms.", "notes_on_the_results": {"known_limit": "Against 12 measured cases on GaN and SiC, ten of this method's conduction edges were within about 0.8 eV, as often high as low. MgO's was about 3 eV too low, and that of an oxide of Al and Ti 1.5 eV too high. So a change in the barrier for electrons between insulators was no better than predicting none. "}, "run_times": ["r²SCAN and HSE06 on the channel's crystal (4 atoms): 11 s on 16 vCPUs (Intel Xeon).", "melt, quench and vibrations of the glass with PET-MAD, 6 runs (114 atoms): 2,317 to 2,909 s each on 4 vCPUs (AMD EPYC).", "r²SCAN relaxation of the glass in the DFT code, 6 runs (114 atoms): 196 to 564 s each on 16 vCPUs (AMD EPYC, Intel Xeon).", "levels of the glass in the DFT code, once with HSE06 and twice with dielectric-dependent PBE0, 6 runs (114 atoms): 466 to 752 s each on 16 vCPUs (AMD EPYC).", "melt and quench of the insulator on the channel with PET-MAD, 10 runs (291 atoms): 1,087 to 5,585 s each on 16 vCPUs (AMD EPYC, Intel Xeon).", "r²SCAN relaxation of the stack in the DFT code, 10 runs (381 atoms): 429 to 1,017 s each on 16 vCPUs (AMD EPYC, Intel Xeon)."]}